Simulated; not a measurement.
{"formula": "NbO", "space_group": "Pm-3m", "property": "vacancy", "of": {"defect": "Nb vacancy", "charge": 0}, "method": {"name": "r²SCAN supercell, relaxed in a fixed cell", "program": "dft", "known_error": "In 25 pure metals the vacancy's energy was 0.3 eV from the measured one on average and up to 1.1 eV off; no alloy or metallic compound was checked, and of magnetic compounds only two oxides, whose O vacancies were 0.3 and 0.9 eV too high."}, "notes": ["It is in a supercell of 54 atoms that repeats every 9.4 Å.", "In the compound the chemical potential of Nb is at most its element's, and wherever it is lower, the vacancy costs less by as much."], "structure": {"cell": {"a": 4.218}, "sites": [["Nb", "3c", 0, 0.5, 0.5], ["O", "3d", 0.5, 0, 0]], "relaxed_in": "r²SCAN", "starting_structure": "a measured one from the Crystallography Open Database"}, "values": {"formation_energy_with_its_atom_put_in_its_element_eV": 1.58, "the_same_with_no_atom_moved_eV": 2.16, "element_as": "bcc Nb (space group Im-3m)", "change_of_net_moment_muB": 0.0}, "ground_state": {"method": "r²SCAN", "program": "dft", "energy_above_hull_meV_per_atom": 0, "magnetic_order": "none"}, "notes_on_the_results": {"notes": ["Relaxing moves the nearest atoms: 4 O by 0.07 Å outwards on average.", "A learned potential (PET-OMat) gave DFT its first guess, and found no other low minimum by pushing the atoms around this vacancy."]}, "run_times": {"this_property": ["The learned potential PET-OMat, relaxations of a supercell with a vacancy (53 atoms, 1 defect position): 23 s on 16 vCPUs (Intel Xeon).", "r²SCAN relaxation in a fixed cell, 2 runs (3×3×3 k-mesh): 64 s (53 atoms, 5 steps) and 68 s (54 atoms, 4 steps) on 16 vCPUs (AMD EPYC).", "r²SCAN single point, 5 runs: from 12 s (6 atoms, 1,944 k-points) to 99 s (53 atoms, 6×6×6 k-mesh) on 16 vCPUs (AMD EPYC), summing to 4.8 min.", "r²SCAN single point (6 atoms, 243 k-points): 13 s on 4 vCPUs (Intel Xeon).", "Together these used 2.0 vCPU-hours.", "Its runs, timed or not, include those on the perfect crystal, but not any shared ones behind its element's energy."]}}